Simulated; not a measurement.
{"capacitor": "A film of wurtzite Al₀.₈₆Sc₀.₁₄N (0001), 8 cation planes thick, at the polar bulk's lattice, between MoSi₂(110) electrodes", "model": "It's a periodic stack at 0 K, which starts as one domain with abrupt, coherent interfaces, though the search may move their outermost anions. One slab of the electrode joins the film's top to the next image's bottom, which shorts the capacitor. The cell's area is 60.9 Å², each plane has 7 of the film's cations, and the electrodes are strained onto it. The alloy is one ordered arrangement, with the same composition in every layer, and its rarer cations in zigzag chains of neighbours across the film, so its gap can differ from a random alloy's. Unless a change is named, the film starts stoichiometric, in whole bilayers. Polarisation is counted from the flat, layered form's, so it points to the metal-polar face.", "method": "Plane-wave PAW DFT in VASP 6.6.1 at 520 eV, with 4 irreducible k-points, Gaussian smearing of 0.15 eV and no spin. For each face the learned potential PET-MAD proposed structures, from a basin-hopping search of the registry and the outermost atoms' places, at one orientation of the electrode. Where it found several low ones, they were ranked by three DFT steps each, in a film of 6 cation planes whose middle was held as in the bulk. The whole stack's atoms and its third cell vector were then relaxed in r²SCAN+rVV10, with PET-MAD proposing the steps. Every other method is a single point on that structure. A barrier is the distance from the Fermi level to the film's band edge, extrapolated to its outermost cations along the straight line of the electrostatic potential at its middle's atoms, whose slope is the field. In a polar (001) fluorite that line is fitted with a tail from each face, which falls to 31% a plane, so its field is the one that the middle would have without the faces' distortions. r²SCAN+rVV10's edges are those of a crystal that repeats the film's middle, on a Γ-centred mesh and without spin–orbit coupling. Each other method's edges are those, moved by its difference from r²SCAN+rVV10 in the bulk. r²SCAN+rVV10, PBEsol, LDA and RPBE, whose gaps are too small, are each self-consistent in the whole stack, as is TASK, whose gap is wider. The values with HSE06's edges keep r²SCAN+rVV10's potential and Fermi level in the stack. The polarisation is the Berry phase of the crystal that repeats the middle, and the displacement field adds the electrons' response to the film's field, by PBEsol's optical permittivity. A layer's offset is null where it lacks a fifth or more of the bulk's anions. A contact is a pair within 1.2 times the sum of its covalent radii, and isn't a bond where anions lie between two metals.", "known_errors": "These ideal interfaces miss our marks against measured ones, which are rough, oxidised and full of defects. Our 52 barriers with HSE06's edges are a mean of 0.6 eV (28%) off, counting three that we couldn't calculate as wholly wrong, and their changes between electrodes 0.47 eV (94%), with 71% of signs right. In GaN the Fermi level always came out too near the valence band, by up to 1.2 eV. In our own tests, HSE06 in the whole stack differed from its edges alone by a mean of 0.15 eV, and by up to 0.7 (25%). An electrode twice as thick moved two stacks' barriers by up to 0.07 eV (3%), and Quantum ESPRESSO matched VASP's PBEsol barriers to a mean of 0.01 eV (under 1%). The barriers' changes on switching also miss our mark. Eight are a mean of 0.7 eV (130%) from measured ones, which is worse than guessing no change. SrRuO₃'s screening length on BaTiO₃ is 2.1 and 3.4 times two measured ones. An electrode twice as thick moved two stacks' changes by 0.05 eV (14 and 10%). Faces of nearly the same energy can have very different barriers, and the search can miss a lower one. Between HfO₂, Hf₀.₅Zr₀.₅O₂ and ZrO₂ on one electrode, beyond the usual shift between those films, 30% of the barriers differed by over 0.25 eV (14% of their mean), and the worst by 2.5 eV, which can reverse the change on switching. So such a difference may come from the face that was found, and not from the film or electrode.", "numerical_checks": "The relaxation took 6 DFT points, and left a largest force of 0.027 eV/Å. A single point with spin ended with moments of up to 0.33 µB, on Mo, and an energy 0.023 eV a cell lower. A finer k-mesh moves PBEsol's barriers by up to 0.008 eV (0.2% of its gap), and the voltage across the film from 0.244 to 0.239 V (by 2%). Spin moves r²SCAN+rVV10's barriers by up to 0.069 eV (1.8% of its gap), and the voltage across the film from 0.260 to 0.200 V (by 23%).", "doubts": ["The electrode is strained by up to 7.5%.", "Some of these results are doubtful; see the notes after them."], "the_film's_bulk": {"lattice": "stress-free", "atoms_in_its_cell": 28, "that_cell's_r²SCAN+rVV10_edges_A": [8.374, 8.395, 4.972], "angles_deg": [90.0, 90.0, 120.0], "gaps_eV": {"r²SCAN+rVV10": 3.91, "PBEsol": 3.4, "LDA": 3.35, "RPBE": 3.53, "TASK": 4.55, "HSE06": 4.85}, "the_polar_phase's_r²SCAN+rVV10_polarisation_across_the_film_uC_per_cm2": 123.4, "its_PBEsol_optical_permittivity": 5.12}, "the_electrodes": {"crystal": "tetragonal MoSi₂", "face": "MoSi₂(110)", "r²SCAN+rVV10_bulk_a_b_c_A": [3.198, 3.198, 7.811], "principal_strains_to_fit_the_film_percent": [7.5, 6.9], "atomic_planes": 5, "atoms_in_its_first_plane": {"Mo": 3, "Si": 6}}, "on_switching": {"about": "The downward state is the upward one inverted. Each polarity has its own lowest interfaces, so these include any change in their bonding or registry, which a real electrode may not follow. The effective screening length is ε₀ times the barrier's change over the displacement field's, and is negative where that bonding outweighs the imperfect screening.", "either_electrode": {"electron_barrier_with_the_polarisation_pointing_away_less_towards_it_eV": {"r²SCAN+rVV10": -0.26, "PBEsol": -0.24, "LDA": -0.23, "RPBE": -0.25, "TASK": -0.29, "the_methods_agree_in_sign": "yes", "PBEsol_on_a_finer_k-mesh": -0.24, "r²SCAN+rVV10_with_spin": -0.2}, "r²SCAN+rVV10_effective_screening_length_A": -0.009}}, "polarised_upwards": {"outcome": "It stays polar, with 101% of the bulk's polarisation across its middle.", "between_the_outermost_cation_planes_A": 17.46, "barriers_at_the_bottom_and_top_eV": {"HSE06's edges on r²SCAN+rVV10's line-up": {"for_electrons": [2.13, 2.39], "for_holes": [2.8, 2.54]}, "r²SCAN+rVV10": {"for_electrons": [1.8, 2.06], "for_holes": [2.19, 1.93]}, "PBEsol": {"for_electrons": [1.5, 1.75], "for_holes": [1.98, 1.73]}, "LDA": {"for_electrons": [1.45, 1.67], "for_holes": [1.98, 1.75]}, "RPBE": {"for_electrons": [1.61, 1.86], "for_holes": [2.01, 1.75]}, "TASK": {"for_electrons": [2.19, 2.48], "for_holes": [2.45, 2.16]}, "PBEsol_on_a_finer_k-mesh": {"for_electrons": [1.5, 1.74], "for_holes": [1.98, 1.74]}, "r²SCAN+rVV10_with_spin": {"for_electrons": [1.79, 2.0], "for_holes": [2.2, 2.0]}}, "upward_field_in_the_film_MV_per_cm": {"r²SCAN+rVV10": 1.5, "PBEsol": 1.4, "LDA": 1.3, "RPBE": 1.4, "TASK": 1.7}, "r²SCAN+rVV10_in_the_middle": {"upward_polarisation_of_its_structure_at_no_field_uC_per_cm2": 124.7, "upward_displacement_field_uC_per_cm2": 125.4, "strain_across_the_film_percent": 0.2}, "r²SCAN+rVV10_cation_planes_from_the_bottom": {"height_A": [0.0, 2.48, 4.98, 7.47, 9.96, 12.45, 14.94, 17.46], "cations'_offset_above_their_layer's_anions_A": [0.53, 0.56, 0.57, 0.57, 0.56, 0.56, 0.56, 0.6], "that_offset_in_the_bulk_A": [0.56, 0.56, 0.56, 0.56, 0.56, 0.56, 0.56, 0.56], "states_at_the_Fermi_level_per_eV_and_cation": [0.013, 0.0013, 0.00013, 3.6e-05, 0.00017, 0.00077, 0.0094, 0.032], "cations'_mean_Bader_charge_e": [2.31, 2.32, 2.32, 2.32, 2.32, 2.32, 2.32, 2.19]}, "r²SCAN+rVV10_interfaces": {"bottom": {"outermost_cations_to_the_electrode's_first_plane_A": 2.6, "that_plane's_buckling_A": 0.6, "outermost_non-metals'_heights_beyond_those_cations_A": {"N": [0.29, 0.48, 0.49, 0.52, 0.55, 0.65, 0.74]}, "contacts_from_the_film_to_the_electrode": [{"pair": "N–Si", "per_nm2": 6.6, "shortest_and_mean_A": [1.79, 1.85]}, {"pair": "N–Mo", "per_nm2": 4.9, "shortest_and_mean_A": [2.29, 2.45]}, {"pair": "Sc–Si", "per_nm2": 4.9, "shortest_and_mean_A": [2.73, 2.99]}, {"pair": "Al–Mo", "per_nm2": 6.6, "shortest_and_mean_A": [2.83, 3.13]}, {"pair": "Sc–Mo", "per_nm2": 3.3, "shortest_and_mean_A": [3.46, 3.55]}], "Bader_charge_of_the_electrode's_nearer_half_e_per_nm2": 5.02, "outermost_non-metals'_mean_Bader_charges_e": {"N": -2.22}, "search": "PET-MAD relaxed 192 structures, and DFT tried 4. In J/m² over the chosen one they had 0.05, 0.00, 0.01, 0.09 in r²SCAN+rVV10, roughly, and -0.03, 0.00, 0.05, 0.08 on PET-MAD."}, "top": {"outermost_cations_to_the_electrode's_first_plane_A": 2.49, "that_plane's_buckling_A": 0.3, "outermost_non-metals'_heights_beyond_those_cations_A": {"N": [-0.66, -0.64, -0.64, -0.63, -0.61, -0.56, -0.43]}, "contacts_from_the_film_to_the_electrode": [{"pair": "Al–Si", "per_nm2": 6.6, "shortest_and_mean_A": [2.54, 2.66]}, {"pair": "Al–Mo", "per_nm2": 6.6, "shortest_and_mean_A": [2.69, 2.92]}, {"pair": "Sc–Si", "per_nm2": 3.3, "shortest_and_mean_A": [2.72, 2.79]}, {"pair": "Sc–Mo", "per_nm2": 3.3, "shortest_and_mean_A": [3.3, 3.49]}], "Bader_charge_of_the_electrode's_nearer_half_e_per_nm2": -4.64, "outermost_non-metals'_mean_Bader_charges_e": {"N": -2.31}, "search": "PET-MAD relaxed 192 structures, and DFT tried 2. In J/m² over the chosen one they had 0.00, 0.17 in r²SCAN+rVV10, roughly, and 0.00, 0.18 on PET-MAD."}}, "r²SCAN+rVV10_structure": {"formula": "N56Sc8Al48Mo15Si30", "cell_A": [[8.374, 0.0, 0.0], [-4.201, 7.268, 0.0], [2.393, 1.833, 31.103]], "only_these_atoms_are_printed": "those from 0.7 Å inside the outermost cations' planes to 3.7 Å outside", "atoms_x_y_z_A": "Si -3.73 6.75 -2.86; Si -1.01 6.74 -2.81; Mo 1.58 6.66 -2.79; Mo -2.31 4.45 -2.74; Mo 1.67 1.66 -2.65; Si 0.41 4.10 -2.50; Si -1.05 1.82 -2.43; Si 4.21 2.41 -2.33; Si 3.39 4.88 -2.26; N 1.03 3.48 -0.74; N 7.05 1.56 -0.65; N 0.73 6.56 -0.55; N 4.25 2.35 -0.52; N -1.89 4.55 -0.49; N 3.44 5.10 -0.48; N 1.91 0.47 -0.29; Sc 4.11 7.18 -0.22; Al -1.14 6.24 -0.05; Al -0.71 3.19 0.02; Al 2.43 2.20 0.02; Al 5.37 0.99 0.05; Al 1.69 5.12 0.07; Al 4.83 4.04 0.12; N 5.31 1.06 16.81; N -1.04 6.09 16.83; N 1.78 5.19 16.83; N 4.80 4.17 16.83; N -0.65 3.05 16.86; N 4.05 7.24 16.90; N 2.39 2.23 17.03; Al 3.55 5.51 17.41; Al 1.09 3.54 17.43; Al 4.22 2.47 17.43; Al 7.09 1.33 17.43; Al 0.67 6.59 17.48; Al -1.78 4.47 17.50; Sc 1.86 0.24 17.57; Si 0.57 4.80 19.84; Si 3.49 0.04 19.89; Si 3.43 4.96 19.89; Si -0.82 2.50 19.90; Si 4.86 2.48 19.90; Si -3.63 7.24 19.95; Mo 2.01 2.47 19.99; Mo 6.23 0.05 20.08; Mo -2.14 4.88 20.14"}}, "notes_on_the_results": {"doubts": ["In this stack, the bottom electrode's plane 1, counted from the film, slid over the next by 2.4 Å, out of its crystal's stacking.", "In this stack, the top electrode's plane 1, counted from the film, slid over the next by 2.4 Å, out of its crystal's stacking."]}, "run_times": ["r²SCAN+rVV10 relaxation of the film's bulk crystal in VASP (28 atoms): 7,406 s on 32 vCPUs (AMD EPYC).", "r²SCAN+rVV10, PBEsol, LDA, RPBE, TASK band edges of the film's bulk crystal in VASP (28 atoms): 233 s on 32 vCPUs (AMD EPYC).", "HSE06 band edges of the film's bulk crystal in VASP (28 atoms): 884 s on 32 vCPUs (AMD EPYC).", "r²SCAN+rVV10 Berry phases and PBEsol optical permittivity of the film's bulk crystal in VASP (28 atoms): 1,209 s on 32 vCPUs (AMD EPYC).", "r²SCAN+rVV10 relaxation of an electrode's bulk crystal in VASP (6 atoms): 698 s on 16 vCPUs (AMD EPYC).", "search for an interface's structure with the learned potential PET-MAD, 2 runs (101 atoms): 421 to 742 s each on 32 vCPUs (AMD EPYC).", "first relaxation of a capacitor with the learned potential PET-MAD, 6 runs (129 to 157 atoms): 16 to 25 s each on 8 vCPUs (AMD EPYC, Intel Xeon).", "r²SCAN+rVV10 relaxation of a capacitor in VASP, with steps from PET-MAD, 6 runs (129 to 157 atoms): 1,481 to 3,041 s each on 32 vCPUs (AMD EPYC, Intel Xeon).", "r²SCAN+rVV10 single point of a capacitor in VASP, with Bader charges by critic2 (157 atoms): 664 s on 32 vCPUs (AMD EPYC).", "PBEsol, LDA, RPBE single points of a capacitor in VASP (157 atoms): 1,032 s on 32 vCPUs (AMD EPYC).", "PBEsol single point of a capacitor in VASP (157 atoms): 601 s on 32 vCPUs (AMD EPYC).", "r²SCAN+rVV10 single point of a capacitor with spin in VASP (157 atoms): 2,071 s on 32 vCPUs (AMD EPYC).", "TASK single point of a capacitor in VASP (157 atoms): 1,244 s on 32 vCPUs (Intel Xeon).", "r²SCAN+rVV10 band edges and Berry phase of a crystal that repeats the film's middle in VASP (28 atoms): 98 s on 32 vCPUs (AMD EPYC)."]}